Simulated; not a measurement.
{"formula": "LiSr3IrO6", "space_group": "C2/c", "property": "infrared spectrum", "method": {"name": "r²SCAN, from the harmonic vibrations at Γ and the Born charges, with those charges from Berry phases, and with the electronic permittivity in HSE06", "program": "dft", "known_error": "In our tests of r²SCAN on 200 measured infrared and Raman lines of 41 crystals, half of the frequencies were within 1.6% and nine in ten within 7%, soft ones worst, but no intensity was compared with a measurement; none of those tests was on a magnet."}, "notes": ["In our tests HSE06's electronic permittivity was 5% below the measured one in MnO, and 7 to 25% below PBEsol+U's in four oxides.", "By symmetry, the optical modes are 14Ag + 16Bg, seen in Raman spectra alone; and 16Au + 17Bu, seen in infrared spectra alone.", "Only a few kinds of bond are examined in naming a mode's motion, so it may also stretch others.", "The lines are at their harmonic, transverse frequencies. Stability away from Γ wasn't calculated. Intensities are areas, averaged over directions and for a mole of the formula as it's written. A relative one has the largest as 100, and is null where symmetry forbids the line. Brackets give the direction of the field that is absorbed. Only the main shares of the kinetic energy are given.", "The values leave out spin–orbit coupling.", "The remaining notes are on the crystal's structure and ground state.", "The magnetic orders were compared without spin–orbit coupling, which is strong on Ir, and can change which is lowest.", "r²SCAN can choose the wrong magnetic order, or give one to a crystal that really has none."], "caution": "Some of these results are doubtful; see the notes after them.", "values": {"infrared_active_lines": 33, "strongest_line_cm-1": 529, "its_intensity_km_per_mol": 1204, "total_intensity_km_per_mol": 8150, "highest_polar_longitudinal_frequency_cm-1": 693, "lines": [{"frequency_cm-1": 108, "symmetry": "Bu (⊥ b)", "relative_intensity": 0, "raman_active": false, "kinetic_energy": "Sr 78%, Ir 17%"}, {"frequency_cm-1": 111, "symmetry": "Au (∥ b)", "relative_intensity": 0, "raman_active": false, "kinetic_energy": "Sr 51%, Ir 42%"}, {"frequency_cm-1": 116, "symmetry": "Bg", "relative_intensity": null, "raman_active": true, "kinetic_energy": "Sr 89%"}, {"frequency_cm-1": 117, "symmetry": "Bu (⊥ b)", "relative_intensity": 0, "raman_active": false, "kinetic_energy": "Sr 78%, Ir 17%"}, {"frequency_cm-1": 119, "symmetry": "Bg", "relative_intensity": null, "raman_active": true, "kinetic_energy": "Sr 97%"}, {"frequency_cm-1": 119, "symmetry": "Au (∥ b)", "relative_intensity": 0, "raman_active": false, "kinetic_energy": "Sr 69%, Ir 25%"}, {"frequency_cm-1": 120, "symmetry": "Ag", "relative_intensity": null, "raman_active": true, "kinetic_energy": "Sr 97%"}, {"frequency_cm-1": 124, "symmetry": "Au (∥ b)", "relative_intensity": 0, "raman_active": false, "kinetic_energy": "Ir 59%, Sr 29%", "motion": "shifts IrO₆ groups"}, {"frequency_cm-1": 125, "symmetry": "Ag", "relative_intensity": null, "raman_active": true, "kinetic_energy": "Sr 89%"}, {"frequency_cm-1": 128, "symmetry": "Bu (⊥ b)", "relative_intensity": 1, "raman_active": false, "kinetic_energy": "Ir 51%, Sr 37%", "motion": "shifts IrO₆ groups"}, {"frequency_cm-1": 147, "symmetry": "Ag", "relative_intensity": null, "raman_active": true, "kinetic_energy": "Sr 96%"}, {"frequency_cm-1": 147, "symmetry": "Bu (⊥ b)", "relative_intensity": 10, "raman_active": false, "kinetic_energy": "Sr 57%, Ir 26%"}, {"frequency_cm-1": 150, "symmetry": "Bg", "relative_intensity": null, "raman_active": true, "kinetic_energy": "Sr 94%"}, {"frequency_cm-1": 158, "symmetry": "Bu (⊥ b)", "relative_intensity": 12, "raman_active": false, "kinetic_energy": "Sr 53%, Ir 34%"}, {"frequency_cm-1": 162, "symmetry": "Au (∥ b)", "relative_intensity": 19, "raman_active": false, "kinetic_energy": "Sr 42%, Ir 40%"}, {"frequency_cm-1": 169, "symmetry": "Bg", "relative_intensity": null, "raman_active": true, "kinetic_energy": "Sr 57%, O 43%"}, {"frequency_cm-1": 169, "symmetry": "Ag", "relative_intensity": null, "raman_active": true, "kinetic_energy": "Sr 74%, O 26%"}, {"frequency_cm-1": 178, "symmetry": "Bg", "relative_intensity": null, "raman_active": true, "kinetic_energy": "Sr 92%"}, {"frequency_cm-1": 178, "symmetry": "Au (∥ b)", "relative_intensity": 1, "raman_active": false, "kinetic_energy": "Sr 70%, Ir 20%"}, {"frequency_cm-1": 192, "symmetry": "Ag", "relative_intensity": null, "raman_active": true, "kinetic_energy": "O 97%", "motion": "turns IrO₆ groups"}, {"frequency_cm-1": 195, "symmetry": "Bg", "relative_intensity": null, "raman_active": true, "kinetic_energy": "O 93%", "motion": "turns IrO₆ groups"}, {"frequency_cm-1": 195, "symmetry": "Bg", "relative_intensity": null, "raman_active": true, "kinetic_energy": "O 53%, Sr 37%"}, {"frequency_cm-1": 197, "symmetry": "Au (∥ b)", "relative_intensity": 20, "raman_active": false, "kinetic_energy": "Sr 76%"}, {"frequency_cm-1": 197, "symmetry": "Bg", "relative_intensity": null, "raman_active": true, "kinetic_energy": "O 84%", "motion": "turns IrO₆ groups"}, {"frequency_cm-1": 198, "symmetry": "Bu (⊥ b)", "relative_intensity": 20, "raman_active": false, "kinetic_energy": "Sr 71%"}, {"frequency_cm-1": 201, "symmetry": "Ag", "relative_intensity": null, "raman_active": true, "kinetic_energy": "O 61%, Sr 26%", "motion": "turns IrO₆ groups"}, {"frequency_cm-1": 219, "symmetry": "Ag", "relative_intensity": null, "raman_active": true, "kinetic_energy": "O 97%", "motion": "turns IrO₆ groups"}, {"frequency_cm-1": 223, "symmetry": "Bu (⊥ b)", "relative_intensity": 27, "raman_active": false, "kinetic_energy": "Li 53%, O 24%, Sr 21%"}, {"frequency_cm-1": 235, "symmetry": "Au (∥ b)", "relative_intensity": 2, "raman_active": false, "kinetic_energy": "Li 63%, O 24%"}, {"frequency_cm-1": 259, "symmetry": "Bg", "relative_intensity": null, "raman_active": true, "kinetic_energy": "Li 52%, O 34%"}, {"frequency_cm-1": 264, "symmetry": "Bu (⊥ b)", "relative_intensity": 69, "raman_active": false, "kinetic_energy": "Li 48%, O 47%"}, {"frequency_cm-1": 265, "symmetry": "Ag", "relative_intensity": null, "raman_active": true, "kinetic_energy": "Li 62%, O 28%"}, {"frequency_cm-1": 275, "symmetry": "Bu (⊥ b)", "relative_intensity": 6, "raman_active": false, "kinetic_energy": "O 93%", "motion": "bends IrO₆ groups"}, {"frequency_cm-1": 289, "symmetry": "Bg", "relative_intensity": null, "raman_active": true, "kinetic_energy": "Li 57%, O 41%"}, {"frequency_cm-1": 296, "symmetry": "Au (∥ b)", "relative_intensity": 0, "raman_active": false, "kinetic_energy": "O 96%", "motion": "bends IrO₆ groups"}, {"frequency_cm-1": 307, "symmetry": "Bu (⊥ b)", "relative_intensity": 18, "raman_active": false, "kinetic_energy": "O 86%", "motion": "bends IrO₆ groups"}, {"frequency_cm-1": 310, "symmetry": "Au (∥ b)", "relative_intensity": 2, "raman_active": false, "kinetic_energy": "O 98%", "motion": "bends IrO₆ groups"}, {"frequency_cm-1": 320, "symmetry": "Bu (⊥ b)", "relative_intensity": 44, "raman_active": false, "kinetic_energy": "O 81%", "motion": "bends IrO₆ groups"}, {"frequency_cm-1": 326, "symmetry": "Ag", "relative_intensity": null, "raman_active": true, "kinetic_energy": "O 97%", "motion": "bends IrO₆ groups"}, {"frequency_cm-1": 329, "symmetry": "Au (∥ b)", "relative_intensity": 39, "raman_active": false, "kinetic_energy": "O 83%, Ir 16%", "motion": "bends IrO₆ groups"}, {"frequency_cm-1": 341, "symmetry": "Bg", "relative_intensity": null, "raman_active": true, "kinetic_energy": "O 95%", "motion": "bends IrO₆ groups"}, {"frequency_cm-1": 353, "symmetry": "Bg", "relative_intensity": null, "raman_active": true, "kinetic_energy": "O 58%, Li 39%", "motion": "bends IrO₆ groups"}, {"frequency_cm-1": 354, "symmetry": "Bu (⊥ b)", "relative_intensity": 0, "raman_active": false, "kinetic_energy": "O 82%", "motion": "bends IrO₆ groups"}, {"frequency_cm-1": 369, "symmetry": "Au (∥ b)", "relative_intensity": 0, "raman_active": false, "kinetic_energy": "O 83%", "motion": "bends IrO₆ groups"}, {"frequency_cm-1": 378, "symmetry": "Ag", "relative_intensity": null, "raman_active": true, "kinetic_energy": "O 88%", "motion": "bends IrO₆ groups"}, {"frequency_cm-1": 380, "symmetry": "Bu (⊥ b)", "relative_intensity": 9, "raman_active": false, "kinetic_energy": "O 69%, Li 21%", "motion": "bends IrO₆ groups"}, {"frequency_cm-1": 384, "symmetry": "Au (∥ b)", "relative_intensity": 17, "raman_active": false, "kinetic_energy": "O 84%", "motion": "bends IrO₆ groups"}, {"frequency_cm-1": 384, "symmetry": "Bg", "relative_intensity": null, "raman_active": true, "kinetic_energy": "O 86%", "motion": "bends IrO₆ groups"}, {"frequency_cm-1": 394, "symmetry": "Ag", "relative_intensity": null, "raman_active": true, "kinetic_energy": "O 97%", "motion": "bends IrO₆ groups"}, {"frequency_cm-1": 400, "symmetry": "Bu (⊥ b)", "relative_intensity": 15, "raman_active": false, "kinetic_energy": "O 72%, Li 15%", "motion": "bends IrO₆ groups"}, {"frequency_cm-1": 427, "symmetry": "Au (∥ b)", "relative_intensity": 0, "raman_active": false, "kinetic_energy": "O 90%", "motion": "bends IrO₆ groups"}, {"frequency_cm-1": 521, "symmetry": "Au (∥ b)", "relative_intensity": 24, "raman_active": false, "kinetic_energy": "O 90%", "motion": "stretches Ir–O antisymmetrically"}, {"frequency_cm-1": 529, "symmetry": "Bu (⊥ b)", "relative_intensity": 100, "raman_active": false, "kinetic_energy": "O 88%", "motion": "stretches Ir–O antisymmetrically"}, {"frequency_cm-1": 546, "symmetry": "Bu (⊥ b)", "relative_intensity": 42, "raman_active": false, "kinetic_energy": "O 89%", "motion": "stretches Ir–O antisymmetrically"}, {"frequency_cm-1": 561, "symmetry": "Ag", "relative_intensity": null, "raman_active": true, "kinetic_energy": "O 99%", "motion": "stretches Ir–O antisymmetrically"}, {"frequency_cm-1": 571, "symmetry": "Bu (⊥ b)", "relative_intensity": 96, "raman_active": false, "kinetic_energy": "O 90%", "motion": "stretches Ir–O antisymmetrically"}, {"frequency_cm-1": 574, "symmetry": "Bg", "relative_intensity": null, "raman_active": true, "kinetic_energy": "O 99%", "motion": "stretches Ir–O antisymmetrically"}, {"frequency_cm-1": 575, "symmetry": "Au (∥ b)", "relative_intensity": 38, "raman_active": false, "kinetic_energy": "O 90%", "motion": "stretches Ir–O antisymmetrically"}, {"frequency_cm-1": 604, "symmetry": "Bg", "relative_intensity": null, "raman_active": true, "kinetic_energy": "O 99%", "motion": "stretches Ir–O antisymmetrically"}, {"frequency_cm-1": 605, "symmetry": "Au (∥ b)", "relative_intensity": 44, "raman_active": false, "kinetic_energy": "O 90%", "motion": "stretches Ir–O antisymmetrically"}, {"frequency_cm-1": 621, "symmetry": "Ag", "relative_intensity": null, "raman_active": true, "kinetic_energy": "O 98%", "motion": "stretches Ir–O antisymmetrically"}, {"frequency_cm-1": 635, "symmetry": "Bg", "relative_intensity": null, "raman_active": true, "kinetic_energy": "O 100%", "motion": "stretches Ir–O"}, {"frequency_cm-1": 689, "symmetry": "Ag", "relative_intensity": null, "raman_active": true, "kinetic_energy": "O 100%", "motion": "stretches Ir–O symmetrically"}]}, "structure": {"cell": {"a": 9.163, "b": 9.646, "c": 6.757, "beta": 92.5}, "sites": [["Li", "4e", 0, 0.7391, 0.25], ["Sr", "4e", 0, 0.3924, 0.25], ["Sr", "8f", 0.1842, 0.0713, 0.3934], ["Ir", "4c", 0.25, 0.25, 0], ["O", "8f", 0.0721, 0.1524, 0.0553], ["O", "8f", 0.1297, 0.4138, 0.9137], ["O", "8f", 0.2264, 0.1843, 0.7184]], "relaxed_in": "r²SCAN", "starting_structure": "a calculated one from the Materials Project"}, "ground_state": {"method": "r²SCAN", "program": "dft", "energy_above_hull_meV_per_atom": 0, "magnetic_order": "antiferromagnetic"}, "notes_on_the_results": {"notes": ["The second strongest line, at 571 cm⁻¹, is 96% as strong as the strongest, so a small error could make them change places.", "The Born charges, as means over directions and each element's atoms, are 0.97 for Li, 2.66 for Sr, 4.52 for Ir and −2.24 for O. A line's dipole needn't follow from the mean Born charges, since their principal values run from 0.57 to 1.73 for Li, from 2.02 to 3.23 for Sr, from 3.07 to 5.94 for Ir and from −3.90 to −1.27 for O.", "The remaining notes are on the crystal's structure and ground state.", "The crystal's relaxation began in space group R-3c with 22 atoms in the primitive cell, and didn't keep that symmetry.", "Against the structure on which the magnetic orders were first compared, the lowest one's relaxation strains the crystal by up to 1.3% and shifts atoms by up to 0.11 Å.", "The ground state's band edges weren't searched for again with spin–orbit coupling, so its gap with that may be too wide.", "Without a U, the gap in r²SCAN of a compound with moments on an open d shell can be several times too narrow.", "By the formula's charges, its Ir has four 5d electrons, and in an octahedron spin–orbit coupling usually leaves such an ion with no moment (J = 0). So the real crystal may well have no moments on Ir, and no order of them. In our tests K₂OsBr₆ and Ba₂YIrO₆ kept their moments even with the coupling, though both are really non-magnetic (Warzanowski et al., doi:10.1103/PhysRevB.108.125120, 2023; and Hammerath et al., arXiv:1707.06027, 2017)."]}, "run_times": {"this_property": ["r²SCAN finite-difference Γ-point phonons with their ground state (44 atoms, 72 k-points, spin-polarised): 43 min on 16 vCPUs (Intel Xeon).", "r²SCAN single point with Berry-phase polarisation, 34 runs (44 atoms, 96 k-points, spin-polarised): 40 s to 3.2 min each on 16 vCPUs (AMD EPYC), summing to 84 min.", "HSE06 single point (44 atoms, 16 k-points, spin-polarised): 2.1 min on 16 vCPUs (AMD EPYC).", "HSE06 DFPT permittivity and Born charges with their ground state (44 atoms, 16 k-points, further k-points of its own for the field's response, spin-polarised): 16 min on 32 vCPUs (AMD EPYC).", "Together these used 43 vCPU-hours."]}}